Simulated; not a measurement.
{"formula": "RbGdS2", "space_group": "R-3m", "property": "surface energy and band edges", "of": {"face": "(0 0 0 1)", "termination": "half a plane of Rb, with S at 2.32 Å beneath it as cut"}, "method": {"name": "r²SCAN+rVV10 on a slab, with HSE06 for the band edges that are marked so", "program": "dft", "known_error": "Magnets with a gap are untested, and on ten faces of other crystals ionisation energies were on average 0.8 eV too low in r²SCAN and 0.4 eV off in HSE06, and up to 1.7 and 1.1 too low."}, "notes": ["The slab was started in the crystal's magnetic order, and no other was tried at the face.", "The moments are sizes, for each element's outermost atoms, however deep those lie. Each is within a sphere whose radius is about 0.4 of its atom's shortest bond, so a change in that bond at the face changes the value by that alone.", "The cut leaves half of one plane on each side, and a face that ends in a whole plane can have very different values.", "The cut breaks 20.7 Rb–S (3.31 Å) bonds per nm², for the two new faces together.", "The slab's atoms weren't shaken in DFT, so any distortion that orders the orbitals at the face may have been missed. In our tests with a U on six faces whose ions have a choice of orbitals, shaking lowered two surface energies, by 12 and 23%.", "The slab is bare and stoichiometric. A learned potential (PET-OMat, with Tb for Gd) chose its cut and starting positions, from which r²SCAN+rVV10 relaxed it, with its middle held. A reconstruction may have been missed.", "The remaining notes are on the crystal's structure and ground state.", "The gap in r²SCAN+rVV10 is typically 20 to 30% too narrow, by our tests.", "r²SCAN+rVV10 can choose the wrong magnetic order, or give one to a crystal that really has none."], "structure": {"cell": {"a": 4.091, "c": 22.829}, "sites": [["Rb", "3a", 0, 0, 0], ["Gd", "3b", 0, 0, 0.5], ["S", "6c", 0, 0, 0.2318]], "relaxed_in": "r²SCAN+rVV10", "starting_structure": "a measured one from the Crystallography Open Database", "slab": {"atoms": 48, "thickness_A": 22.8, "surface_cell": {"a": 7.09, "b": 8.18, "gamma": 90.0}}}, "values": {"surface_energy_J_per_m2": 0.62, "ionisation_energy_eV": 1.92, "electron_affinity_eV": -0.71, "ionisation_energy_hse06_eV": 2.27, "electron_affinity_hse06_eV": -0.95, "tensile_surface_stress_averaged_over_directions_N_per_m": 0.0, "outer_atoms_move_out_from_slab_middle_A": {"Rb": -0.31}, "moment_within_spheres_of_topmost_atoms_μB": {"Gd": 6.96}, "their_moment_within_spheres_in_the_crystal_μB": {"Gd": 6.97}}, "ground_state": {"method": "r²SCAN+rVV10", "program": "dft", "energy_above_hull_meV_per_atom": 0, "magnetic_order": "antiferromagnetic"}, "notes_on_the_results": {"notes": ["The slab's lowest empty level lies 1.1 eV below the crystal's conduction band. It isn't counted as a state of the face, since it is bound by under 0.7 eV, if at all, and so probably spreads into the vacuum."]}, "run_times": {"this_property": ["The learned potential PET-OMat, first guess at the structure, which DFT may not use (8 atoms): 14 s on 4 vCPUs (AMD EPYC).", "The learned potential PET-OMat, screening and relaxations of candidate slabs, 3 runs (at most 96 atoms): from 27 s (1 face) to 2.4 min (13 faces) on 16 vCPUs, summing to 3.8 min.", "r²SCAN+rVV10 relaxation in a fixed cell, 6 runs (spin-polarised, cell with vacuum): from 29 s (32 atoms, 4 k-points, 4 steps) to 72 s (48 atoms, 6 k-points, 4 steps) on 16 vCPUs (AMD EPYC), summing to 5.0 min.", "r²SCAN+rVV10 single point, 11 runs (spin-polarised): from 14 s (16 atoms, 36 k-points) to 60 s (48 atoms, 9 k-points, cell with vacuum) on 16 vCPUs (AMD EPYC), summing to 5.4 min.", "r²SCAN+rVV10 single point (8 atoms, 72 k-points, spin-polarised): 22 s on 4 vCPUs (AMD EPYC).", "r²SCAN+rVV10 single point with band energies, 3 runs (48 atoms, 9 k-points, spin-polarised, cell with vacuum): from 91 s (bands at 17 k-points) to 2.4 min (bands at 20 k-points) on 16 vCPUs (AMD EPYC), summing to 5.8 min.", "r²SCAN+rVV10 single point with band energies (8 atoms, 36 k-points, bands at 1 k-point, spin-polarised): 12 s on 4 vCPUs (AMD EPYC).", "HSE06 single point with band energies (8 atoms, 36 k-points, bands at 1 k-point, spin-polarised): 21 s on 16 vCPUs (AMD EPYC).", "HSE06 single point, 3 runs (32 atoms, 4 k-points, spin-polarised, cell with vacuum): 98 s to 1.9 min each on 16 vCPUs (AMD EPYC), summing to 5.3 min.", "Together these used 6.9 vCPU-hours.", "These runs were for 3 cuts of its faces together."]}}